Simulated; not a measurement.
{"step": "Ru(EtCp)2* → Ru(EtCp)* + (EtCp)*", "covered_by": "H*, 8 in the cell, or 5.0 a nm²", "abbreviations": {"EtCp": "ethylcyclopentadienyl, C7H9"}, "face": "Ru(0001)", "about": "Part of a network of reactions for the thermal atomic layer deposition of Ru on itself. The slab was cut from the crystal at rev-vdW-DF2's lattice (a = 2.711, c = 4.276 Å), and is 6.4 Å thick, with its lowest 50% of atoms held. In rev-vdW-DF2's tests of this slab with Cl, CO and an adatom, a finer k-mesh than the energies' moved an energy of adsorption by up to 0.01 eV (0.5%), a wider cell (where the site was the same) by 0.01 eV (0.6%), and more held layers by 0.07 eV (3.3%), where the percentages are of those energies' mean size.", "method": "Plane-wave PAW DFT in our DFT code. rev-vdW-DF2 made the structures and vibrations, from starts that learned potentials proposed, and r²SCAN+rVV10, optB88-vdW and RPBE are single points on those structures. optB88-vdW is close kin to rev-vdW-DF2, so their agreement shows little. RPBE has no dispersion, so it binds large fragments too weakly, to the slab and to each other. A star marks what is adsorbed. Energies are electronic, with no zero-point energy unless they say so. PET-MAD ran with D3 dispersion. The slab is Ru100, with its lowest 50 atoms held, in a cell of 1.59 nm² by 27.5 Å, with a dipole correction. Its k-mesh is 2×2 shifted for structures and 3×3 shifted for energies, which are extrapolated from a Gaussian smearing of 0.2 eV. Each energy had a search for lower electronic states. rev-vdW-DF2's also tested for a magnet, and the other methods have spin only where it found one. In a bond or a structure the slab's atoms are marked (s) and the layer's (l), and z is from the slab's highest atom under the layer alone. Atoms count as bonded within 1.22 times the sum of their covalent radii plus 0.1 Å, and hollows of different stacking aren't told apart. Wavenumbers are with the slab held still, so by the reduced mass the stretch of a bond to one of its atoms is too low, by up to about half where that atom is much the lighter. The layer is held still too, so the stretch of a heavy atom's bond to one of its light atoms can be several times too low. The layer's copies are spectators, and whatever the equation names is added to them. Every structure has that same count, which stay whole on the slab but are arranged anew, and its energy is taken against the layer alone, as its own search arranged it, which needn't be the lowest way. What is added can squeeze the spectators into the rest of a small cell, which can cost more than on a wide face at this coverage. Only a metal atom that is added, bare or in a complex, may bond to spectators, and not if one of its ligands is their like. Any other bond to one counts as another species, and so as another step. Whether such a layer would form, or last at a process's temperature, isn't tested here. Each reactant and product is at its lowest found, in a cell of its own with the whole layer. But Ru(EtCp)2* was sought by landing the free molecule, so a lower form may lie behind a barrier. A path may pass through such a form, and the values still count from the given one.", "the_layer_alone_in_rev-vdW-DF2": {"copies_by_their_bonds": {"H to 3 Ru": 8}}, "search": "The learned potential PET-MAD began 64 scans, tried tops in 64 further arrangements of the spectators, and refined the lowest. DFT tried 4 of its lowest paths, and a lower one may exist. Moves between sites, of the spectators too, are taken to be faster than the step.", "known_errors": ["Against 15 barriers of small molecules on Ru, Rh, Ir and NiAl, derived from measurements (three are those of functionals that match molecular beams, one of them RPBE), the mean absolute error was 0.41 eV (46% of the mean size) in rev-vdW-DF2, 0.50 (55%) in r²SCAN+rVV10, 0.35 (39%) in optB88-vdW and 0.16 (18%) in RPBE. On average rev-vdW-DF2 put the 7 from the gas 0.56 eV (77%) too low, the 5 splittings on the surface 0.29 eV (31%) too low and the 3 recombinations 0.28 eV (22%) too high. In rev-vdW-DF2, 29 differences between them of over 0.2 eV (0.87 on average) were 58% off, and 86% had the right sign. So rev-vdW-DF2 missed our pass mark (0.2 eV and 25%, with differences under 50% off and 85% right in sign). RPBE met it. Trends between faces are barely tested. No measured case had a halogen, a precursor or a large ligand, or was on Mo or a silicide.", "In all 26 whole reactions that were checked against tabulated enthalpies (of metal halides, carbonyls and RuO₄), all four methods put the way from the gaseous precursor to the film too far uphill, by a mean 1.6 to 1.9 eV a molecule (47% to 57% of the mean size). Their spread doesn't show this error, and how it's shared among the steps is unknown.", "That check is of clean faces. Among spectators only two values were checked, water's binding among O on Ru and CO's barrier to burning among O on Rh (with 0.44 of a layer, against the measured 0.5), and the mean absolute error was 0.18 eV (20% of the mean size) in rev-vdW-DF2, 0.33 (37%) in r²SCAN+rVV10, 0.18 (21%) in optB88-vdW and 0.27 (30%) in RPBE. These are too few for a pass.", "A lower arrangement may exist. A fragment that is no step's reactant has seldom had such a start.", "Of 161 random states and tops on covered faces, a search twice as long from another seed found one lower by over 0.1 eV for 29 (18%), by 1.12 eV at most, and only a higher one for 25. It found one for 1 of the 2 that had none.", "In 14 random cases with no spin in the narrower cells, VASP's r²SCAN+rVV10 gave the saddles' heights over their two ends within 0.008 eV of this program's on average (1.0% of their mean size), and 0.04 eV at worst."], "outcome": "On the lowest proposed path DFT couldn't converge this step's saddle, so the barrier is only an estimate, which may be too high or too low. The top is no stationary point: DFT relaxed it with its reacting coordinates held where PET-MAD's path was highest, and with springs on any other bond within the adsorbate that was about to part. Its distances from the slab were held too, as a first relaxation slid away from that point or was otherwise unsound. ", "top_above_the_reactants_eV": {"clean": {"rev-vdW-DF2": 1.25, "r²SCAN+rVV10": 1.25, "optB88-vdW": 1.31, "RPBE": 1.61}}, "top_above_the_free_molecule_eV": {"clean": {"rev-vdW-DF2": -0.2, "r²SCAN+rVV10": -0.58, "optB88-vdW": -0.15, "RPBE": 2.18}}, "in_rev-vdW-DF2": {"apart": {"Ru(EtCp)2*": "C to 1 Ru (×3); H to 1 Ru"}, "at_the_top": {"bonds_to_the_slab_Å": {"C10–Ru(s)": [2.18], "C12–Ru(s)": [2.14, 2.34, 2.36], "C14–Ru(s)": [2.27]}, "own_bonds_Å": {"C2–C6": 1.53, "C6–C9": 1.49, "C9–C10": 1.46, "Ru1–C12": 2.28, "C10–C12": 1.48, "Ru1–H13": 1.88, "C12–H13": 1.28, "Ru1–C14": 2.33, "C12–C14": 1.5, "C9–C16": 1.38, "C14–C16": 1.45, "C18–C22": 1.53, "Ru1–C25": 2.17, "C22–C25": 1.5, "Ru1–C26": 2.1, "C25–C26": 1.45, "Ru1–C28": 2.11, "C26–C28": 1.44, "Ru1–C30": 2.15, "C28–C30": 1.44, "Ru1–C32": 2.17, "C25–C32": 1.43, "C30–C32": 1.44}, "bader_charge_e": -0.11, "bader_charges_e": {"Ru1": 0.57, "C2": 0.03, "C6": 0.05, "C9": -0.03, "C10": -0.17, "C12": -0.33, "C14": -0.27, "C16": -0.06, "C18": 0.02, "C22": 0.06, "C25": -0.06, "C26": -0.09, "C28": -0.08, "C30": -0.1, "C32": -0.1}, "work_function_eV": {"the_layer_alone": 5.3, "with_it": 3.96}, "wavenumbers_cm-1": "106i 23 33 43 58 63 70 72 80 84 117 136 142 183 218 229 256 263 332 360 368 388 399 412 468 492 549 557 571 617 626 653 669 722 743 753 771 798 801 811 829 844 870 874 885 897 965 968 990 997 1026 1031 1039 1040 1046 1047 1069 1159 1183 1203 1209 1226 1233 1245 1259 1292 1297 1331 1341 1349 1358 1361 1370 1399 1406 1429 1441 1441 1450 1450 1480 1483 2775 2898 2916 2934 2954 2957 2983 2997 3006 3011 3050 3068 3089 3105 3124 3131 3142", "to_the_nearest_spectators_Å": ["H24–H(l) 2.14", "H15–H(l) 2.46", "H11–H(l) 2.50"]}}, "notes": ["On the clean face, the saddle's mode hardly changes the reacting Ru–C distance, so it's mainly another motion, such as a turn, a slide or an approach to the slab.", "In RPBE the reactant lies above the free molecule at this structure, so barriers and rates from that state mean little there."], "run_times": ["a search for a fragment's layers with the learned potential PET-MAD (138 atoms): 2,236 s on 16 vCPUs (AMD EPYC).", "anneals by molecular dynamics, and relaxations with a learned potential, and not DFT (108 atoms): 97 s on one shared H100.", "relaxations with a learned potential, and not DFT (108 atoms): 1 s on one shared H100.", "rev-vdW-DF2 relaxation of a slab in our DFT code, 5 runs (108 atoms): 61 to 181 s each on 16 vCPUs (AMD EPYC, Intel Xeon).", "rev-vdW-DF2 single point on a slab in our DFT code, with a search for lower electronic states, 4 runs (108 to 141 atoms): 52 to 1,226 s each on 16 vCPUs (AMD EPYC).", "a search for a fragment's poses with the learned potential PET-MAD (133 atoms): 593 s on 16 vCPUs (AMD EPYC).", "a search for a step's saddles with the learned potential PET-MAD, 2 runs (133 to 141 atoms): 5,500 to 5,684 s each on 16 vCPUs (AMD EPYC).", "a search for a fragment's poses among spectators with the learned potential PET-MAD (141 atoms): 375 s on 16 vCPUs (AMD EPYC).", "rev-vdW-DF2 search for a saddle and its ends in our DFT code, with the learned potential PET-MAD choosing the steps (141 atoms): 22,259 s on 16 vCPUs (AMD EPYC).", "r²SCAN+rVV10 single point on a slab in our DFT code, with a search for lower electronic states, 2 runs (108 to 141 atoms): 416 to 677 s each on 16 vCPUs (AMD EPYC).", "optB88-vdW single point on a slab in our DFT code, with a search for lower electronic states, 2 runs (108 to 141 atoms): 87 to 240 s each on 16 vCPUs (AMD EPYC).", "RPBE single point on a slab in our DFT code, with a search for lower electronic states, 2 runs (108 to 141 atoms): 66 to 195 s each on 16 vCPUs (AMD EPYC).", "rev-vdW-DF2 relaxation of a held top in our DFT code, with the learned potential PET-MAD choosing the steps (141 atoms): 453 s on 16 vCPUs (AMD EPYC).", "rev-vdW-DF2 force constants of an adsorbate by finite differences in our DFT code, 6 runs (141 atoms): 1,623 to 2,372 s each on 16 vCPUs (AMD EPYC)."]}